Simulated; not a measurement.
{"formula": "Gd2TiO5", "space_group": "P2_1/c", "property": "band gap and magnetic moments under pressure", "method": {"name": "r²SCAN, from cells of slightly less and more volume with the shape and atoms relaxed, at 0 K", "program": "dft", "known_error": "In our tests of r²SCAN on nine mostly stiff crystals without moments, the gap's dE/d ln V was on average 1.0 eV from the measured one and its dE/dP 7 meV per GPa, though a soft crystal's error per GPa can be many times that, and those tests say nothing of a magnet's slopes."}, "notes": ["The remaining notes are on the crystal's structure and ground state.", "In a wide-gap oxide of Ti, V, Nb, Ta, Mo or W, the gap in r²SCAN is typically 0 to 15% below the measured edge of absorption, by our tests.", "r²SCAN can choose the wrong magnetic order, or give one to a crystal that really has none."], "caution": "Some of these results are doubtful; see the notes after them.", "values": {"gap_slope_with_pressure_meV_per_GPa": null, "gap_slope_with_log_volume_eV": null, "least_direct_gap_slope_with_log_volume_eV": null, "log_moment_slope_with_log_volume": 0.02, "hydrostatic_bulk_modulus_GPa": 103}, "structure": {"cell": {"a": 9.495, "b": 7.067, "c": 6.916, "beta": 97.53}, "sites": [["Gd", "4e", 0.0316, 0.1194, 0.228], ["Gd", "4e", 0.3489, 0.1442, 0.9716], ["Ti", "4e", 0.2992, 0.6027, 0.9733], ["O", "4e", 0.1035, 0.1198, 0.9134], ["O", "4e", 0.107, 0.6439, 0.9638], ["O", "4e", 0.2803, 0.0711, 0.2722], ["O", "4e", 0.3604, 0.0697, 0.653], ["O", "4e", 0.4042, 0.6815, 0.4821]], "relaxed_in": "r²SCAN", "starting_structure": "a calculated one from the Alexandria database"}, "ground_state": {"method": "r²SCAN", "program": "dft", "energy_above_hull_meV_per_atom": 48, "band_gap_eV": 4.37, "magnetic_order": "antiferromagnetic", "kind_of_order_is_decided_in_this_method": false}, "notes_on_the_results": {"notes": ["With 2% less and more volume (steps of 0.02 in ln V), and the shape and atoms relaxed, in the same magnetic order, the pressure changes by +2.14 and −1.97 GPa, which is a bulk modulus of 103 GPa. Each 1% of volume changes a by 0.56%, b by −0.02% and c by 0.53%, and the angles too.", "The r²SCAN gap changes by −75 meV when squeezed and by +34 meV when stretched. Those make no single slope. The squeezed side alone gives a dE/d ln V of 3.74 eV and the stretched side 1.70, and neither counts as a result.", "The least direct gap changes by −75 meV when squeezed and by +45 meV when stretched. Those make no single slope. The squeezed side alone gives a dE/d ln V of 3.77 eV and the stretched side 2.26, and neither counts as a result.", "The integral of the spin density's size, which is 1.76 μB per atom, changes by −0.04% when squeezed and by +0.04% when stretched, so d ln m/d ln V is 0.02.", "The remaining notes are on the crystal's structure and ground state.", "The crystal lies 48 meV per atom above another structure of this formula, one from the Materials Project in space group Pnma.", "The magnetic order is undecided, since the lowest states are too close to rank with confidence."]}, "run_times": {"this_property": ["r²SCAN relaxation in a fixed cell, 9 runs (32 atoms, 90 k-points, spin-polarised): from 80 s (3 steps) to 7.8 min (5 steps) on 16 vCPUs, summing to 28 min.", "r²SCAN single point with band energies, 3 runs (32 atoms, 90 k-points, bands at 29 k-points, spin-polarised): 51 to 90 s each on 16 vCPUs, summing to 3.6 min.", "Together these used 8.5 vCPU-hours."]}}